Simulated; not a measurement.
{"series": "Permittivity and gap: perovskite SrTiO₃ with 4 Ba for Sr in 8 formula units, with its cations in a quasi-random order, as a (hkl) film at 0% biaxial strain", "what_changes": "the film's plane", "about": "These values are gathered from the members' own records, and the series may have further members that aren't given here. A pair of members is compared in the methods that have both. The methods disagree on it if two put it in opposite orders, each by more than any stated margin, and it's otherwise too close to tell if one is within that margin. Signs are counted likewise. A percentage is null where the mean size is within the margin. Agreement between methods doesn't show that they're right.", "quantities": [{"quantity": "1000 over the static permittivity normal to the film", "methods_and_checks": ["DFT in VASP at 0 K, in small ordered cells, from structures that the learned potential PET-MAD proposed. Each functional has its own relaxations. A ferroelectric cell's permittivity is that of one frozen domain. So a dopant or strain that makes it more polar can lower it here, and yet raise it at room temperature, by bringing the Curie point nearer. No such permittivity has a check against measurements. Of the checks against measurements that bear on such cells, r²SCAN+rVV10 passed 2 and missed 4, as the members' records say. It missed the check of changes with doping and alloying. A doped cell is one arrangement in one shape of cell, either of which can decide the sign of a change. Undoped SrTiO₃ is slightly ferroelectric here in r²SCAN+rVV10 and PBEsol, but not in the LDA, so a change that undoes this can raise its permittivity. The real crystal isn't polar even when cold, because of its ions' quantum motion, which is left out here."], "members": [{"member": "(001)", "note": "As the cell repeats, its added Ba atoms form an endless network of sites under 4 Å apart. By formal charges, its ions' shifts give a polarisation in µC/cm² of 18.1 in r²SCAN+rVV10, 18.9 in PBEsol and 12.4 in the LDA. Its own record lists a doubt.", "r²SCAN+rVV10": 9.7, "PBEsol": 9.3, "LDA": 4.0}, {"member": "(110)", "note": "As the cell repeats, its added Ba atoms form an endless network of sites under 4 Å apart. By formal charges, its ions' shifts give a polarisation in µC/cm² of 18.2 in r²SCAN+rVV10, 18.9 in PBEsol and 12.6 in the LDA. Its own record lists a doubt.", "r²SCAN+rVV10": 12.3, "PBEsol": 11.7, "LDA": 5.4}, {"member": "(111)", "note": "As the cell repeats, its added Ba atoms form an endless network of sites under 4 Å apart. By formal charges, its ions' shifts give a polarisation in µC/cm² of 17.9 in r²SCAN+rVV10, 18.6 in PBEsol and 12.5 in the LDA. Its own record lists a doubt.", "r²SCAN+rVV10": 7.8, "PBEsol": 7.5, "LDA": 3.7}], "agreement": {"margin": 0.3, "all methods": {"on_each_member's_sign": {"agree": 3, "disagree": 0}, "on_each_pair's_order": {"agree": 2, "disagree": 0, "too_close_to_tell": 1}}, "PBEsol against r²SCAN+rVV10": {"on_each_member's_sign": {"agree": 3, "disagree": 0}, "on_each_pair's_order": {"agree": 3, "disagree": 0}, "mean_difference": -0.433, "mean_absolute_difference_as_percent_of_the_mean_size": 4.4, "mean_absolute_difference_in_changes_between_members_as_percent_of_their_mean_size": 6.7}, "LDA against r²SCAN+rVV10": {"on_each_member's_sign": {"agree": 3, "disagree": 0}, "on_each_pair's_order": {"agree": 2, "disagree": 0, "too_close_to_tell": 1}, "mean_difference": -5.57, "mean_absolute_difference_as_percent_of_the_mean_size": 56.0, "mean_absolute_difference_in_changes_between_members_as_percent_of_their_mean_size": 62.2}}}, {"quantity": "1000 over the mean static permittivity", "methods_and_checks": ["DFT in VASP at 0 K, in small ordered cells, from structures that the learned potential PET-MAD proposed. Each functional has its own relaxations. A ferroelectric cell's permittivity is that of one frozen domain. So a dopant or strain that makes it more polar can lower it here, and yet raise it at room temperature, by bringing the Curie point nearer. No such permittivity has a check against measurements. Of the checks against measurements that bear on such cells, r²SCAN+rVV10 passed 2 and missed 4, as the members' records say. It missed the check of changes with doping and alloying. A doped cell is one arrangement in one shape of cell, either of which can decide the sign of a change. Undoped SrTiO₃ is slightly ferroelectric here in r²SCAN+rVV10 and PBEsol, but not in the LDA, so a change that undoes this can raise its permittivity. The real crystal isn't polar even when cold, because of its ions' quantum motion, which is left out here."], "members": [{"member": "(001)", "note": "As the cell repeats, its added Ba atoms form an endless network of sites under 4 Å apart. By formal charges, its ions' shifts give a polarisation in µC/cm² of 18.1 in r²SCAN+rVV10, 18.9 in PBEsol and 12.4 in the LDA. Its own record lists a doubt.", "r²SCAN+rVV10": 9.2, "PBEsol": 8.8, "LDA": 3.8}, {"member": "(110)", "note": "As the cell repeats, its added Ba atoms form an endless network of sites under 4 Å apart. By formal charges, its ions' shifts give a polarisation in µC/cm² of 18.2 in r²SCAN+rVV10, 18.9 in PBEsol and 12.6 in the LDA. Its own record lists a doubt.", "r²SCAN+rVV10": 9.5, "PBEsol": 9.2, "LDA": 4.4}, {"member": "(111)", "note": "As the cell repeats, its added Ba atoms form an endless network of sites under 4 Å apart. By formal charges, its ions' shifts give a polarisation in µC/cm² of 17.9 in r²SCAN+rVV10, 18.6 in PBEsol and 12.5 in the LDA. Its own record lists a doubt.", "r²SCAN+rVV10": 9.1, "PBEsol": 8.8, "LDA": 4.3}], "agreement": {"margin": 0.3, "all methods": {"on_each_member's_sign": {"agree": 3, "disagree": 0}, "on_each_pair's_order": {"agree": 0, "disagree": 0, "too_close_to_tell": 3}}, "PBEsol against r²SCAN+rVV10": {"on_each_member's_sign": {"agree": 3, "disagree": 0}, "on_each_pair's_order": {"agree": 1, "disagree": 0, "too_close_to_tell": 2}, "mean_difference": -0.333, "mean_absolute_difference_as_percent_of_the_mean_size": 3.6, "mean_absolute_difference_in_changes_between_members_as_percent_of_their_mean_size": null}, "LDA against r²SCAN+rVV10": {"on_each_member's_sign": {"agree": 3, "disagree": 0}, "on_each_pair's_order": {"agree": 0, "disagree": 0, "too_close_to_tell": 3}, "mean_difference": -5.1, "mean_absolute_difference_as_percent_of_the_mean_size": 55.0, "mean_absolute_difference_in_changes_between_members_as_percent_of_their_mean_size": null}}}, {"quantity": "the permittivity between fields of ±1 MV/cm normal to the film", "methods_and_checks": ["DFT in VASP at 0 K, in small ordered cells, from structures that the learned potential PET-MAD proposed. Each functional has its own relaxations. Of the checks against measurements that bear on such cells, r²SCAN+rVV10 passed none and missed 1, as the members' records say. A doped cell is one arrangement in one shape of cell, either of which can decide the sign of a change."], "members": [{"member": "(001)", "note": "As the cell repeats, its added Ba atoms form an endless network of sites under 4 Å apart. The field switches it in every functional. Its own record lists a doubt.", "r²SCAN+rVV10": 273.0, "PBEsol": 282.0, "LDA": 256.0}, {"member": "(110)", "note": "As the cell repeats, its added Ba atoms form an endless network of sites under 4 Å apart. The field switches it in every functional. Its own record lists a doubt.", "r²SCAN+rVV10": 332.0, "PBEsol": 341.0, "LDA": 293.0}, {"member": "(111)", "note": "As the cell repeats, its added Ba atoms form an endless network of sites under 4 Å apart. The field switches it in every functional. Its own record lists a doubt.", "r²SCAN+rVV10": 393.0, "PBEsol": 403.0, "LDA": 331.0}], "agreement": {"margin": 9.9, "all methods": {"on_each_member's_sign": {"agree": 3, "disagree": 0}, "on_each_pair's_order": {"agree": 3, "disagree": 0}}, "PBEsol against r²SCAN+rVV10": {"on_each_member's_sign": {"agree": 3, "disagree": 0}, "on_each_pair's_order": {"agree": 3, "disagree": 0}, "mean_difference": 9.33, "mean_absolute_difference_as_percent_of_the_mean_size": 2.8, "mean_absolute_difference_in_changes_between_members_as_percent_of_their_mean_size": 0.8}, "LDA against r²SCAN+rVV10": {"on_each_member's_sign": {"agree": 3, "disagree": 0}, "on_each_pair's_order": {"agree": 3, "disagree": 0}, "mean_difference": -39.3, "mean_absolute_difference_as_percent_of_the_mean_size": 11.8, "mean_absolute_difference_in_changes_between_members_as_percent_of_their_mean_size": 37.5}}}, {"quantity": "the gap, in eV", "methods_and_checks": ["DFT in VASP at 0 K, in small ordered cells, from structures that the learned potential PET-MAD proposed. Each functional has its own relaxations, but for the hybrids and any G₀W₀, which are on the r²SCAN+rVV10 structures. Of the checks against measurements that bear on such cells, HSE06 passed 1 and missed none, as the members' records say. A doped cell is one arrangement in one shape of cell, either of which can decide the sign of a change."], "members": [{"member": "(001)", "note": "As the cell repeats, its added Ba atoms form an endless network of sites under 4 Å apart. Its own record lists a doubt.", "r²SCAN+rVV10": 2.51, "PBEsol": 2.12, "LDA": 1.95, "HSE06": 3.62, "dielectric-dependent hybrid": 3.58}, {"member": "(110)", "note": "As the cell repeats, its added Ba atoms form an endless network of sites under 4 Å apart. Its own record lists a doubt.", "r²SCAN+rVV10": 2.52, "PBEsol": 2.12, "LDA": 1.95, "HSE06": 3.63, "dielectric-dependent hybrid": 3.59}, {"member": "(111)", "note": "As the cell repeats, its added Ba atoms form an endless network of sites under 4 Å apart. Its own record lists a doubt.", "r²SCAN+rVV10": 2.5, "PBEsol": 2.11, "LDA": 1.95, "HSE06": 3.61, "dielectric-dependent hybrid": 3.58}], "agreement": {"margin": 0.02, "all methods": {"on_each_member's_sign": {"agree": 3, "disagree": 0}, "on_each_pair's_order": {"agree": 0, "disagree": 0, "too_close_to_tell": 3}}, "PBEsol against r²SCAN+rVV10": {"on_each_member's_sign": {"agree": 3, "disagree": 0}, "on_each_pair's_order": {"agree": 0, "disagree": 0, "too_close_to_tell": 3}, "mean_difference": -0.393, "mean_absolute_difference_as_percent_of_the_mean_size": 15.7, "mean_absolute_difference_in_changes_between_members_as_percent_of_their_mean_size": null}, "LDA against r²SCAN+rVV10": {"on_each_member's_sign": {"agree": 3, "disagree": 0}, "on_each_pair's_order": {"agree": 0, "disagree": 0, "too_close_to_tell": 3}, "mean_difference": -0.56, "mean_absolute_difference_as_percent_of_the_mean_size": 22.3, "mean_absolute_difference_in_changes_between_members_as_percent_of_their_mean_size": null}, "HSE06 against r²SCAN+rVV10": {"on_each_member's_sign": {"agree": 3, "disagree": 0}, "on_each_pair's_order": {"agree": 0, "disagree": 0, "too_close_to_tell": 3}, "mean_difference": 1.11, "mean_absolute_difference_as_percent_of_the_mean_size": 44.2, "mean_absolute_difference_in_changes_between_members_as_percent_of_their_mean_size": null}, "dielectric-dependent hybrid against r²SCAN+rVV10": {"on_each_member's_sign": {"agree": 3, "disagree": 0}, "on_each_pair's_order": {"agree": 0, "disagree": 0, "too_close_to_tell": 3}, "mean_difference": 1.07, "mean_absolute_difference_as_percent_of_the_mean_size": 42.8, "mean_absolute_difference_in_changes_between_members_as_percent_of_their_mean_size": null}}}]}